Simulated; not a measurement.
{"formula": "Sr2BiInS5", "space_group": "Cmc2_1", "property": "refractive index and optical absorption", "method": {"name": "r²SCAN with spin–orbit coupling, by independent particles, with the shift that would give HSE06's gap without the coupling, and without excitons, local fields or phonons", "program": "dft", "known_error": "In our tests it missed 15 measured gaps of compounds of Tl, Pb or Bi by 0.4 eV on average, mostly too low, and eight refractive indices were 4% too high."}, "notes": ["Each transition is smeared by 0.1 eV, which limits how well an onset is placed.", "The remaining notes are on the crystal's structure and ground state.", "Without spin–orbit coupling, the gap in r²SCAN+rVV10 of a compound of Pb, Bi or Po can be far wider than the real one, as it is in PbTe and Bi₂Te₃.", "With spin–orbit coupling a gap in r²SCAN+rVV10 is usually too narrow, so it needn't be nearer the real one than the gap without."], "caution": "Some of these results are doubtful; see the notes after them.", "structure": {"cell": {"a": 4.062, "b": 17.783, "c": 12.427}, "sites": [["Sr", "4a", 0, 0.1101, 0], ["Sr", "4a", 0, 0.1294, 0.3716], ["Bi", "4a", 0, 0.2173, 0.6602], ["In", "4a", 0, 0.4478, 0.2382], ["S", "4a", 0, 0.0447, 0.6245], ["S", "4a", 0, 0.2818, 0.0093], ["S", "4a", 0, 0.316, 0.3207], ["S", "4a", 0, 0.3633, 0.6823], ["S", "4a", 0, 0.4932, 0.9127]], "relaxed_in": "r²SCAN+rVV10", "starting_structure": "a calculated one from the Alexandria database"}, "values": {"refractive_index_at_long_wavelengths": 2.62, "electronic_permittivity": 6.86, "refractive_index_at_589_nm": 2.9, "refractive_index_at_589_nm_by_polarisation": {"along a": 3.0, "along b": 2.81, "along c": 2.9}, "birefringence_at_long_wavelengths": 0.109, "birefringence_at_589_nm": 0.193, "abbe_number": null, "onset_of_direct_absorption_at_1_per_μm_eV": 2.53, "onset_above_band_gap_eV": 0.43, "onset_of_direct_absorption_at_10_per_μm_eV": 2.72, "direct_absorption_at_589_nm_per_μm": 0, "efficiency_of_an_ideal_solar_cell_0.5_μm_thick_by_direct_absorption_percent": 9.5}, "ground_state": {"method": "r²SCAN+rVV10", "program": "dft", "energy_above_hull_meV_per_atom": 0, "magnetic_order": "none"}, "notes_on_the_results": {"notes": ["Every transition is moved up by 0.49 eV, which without the coupling would make the least direct gap 2.73 eV, as in HSE06. The coupling narrows r²SCAN's least direct gap by 0.20 eV, to 2.05 eV, which the shift makes 2.53 eV. It narrows r²SCAN's band gap by 0.21 eV, and the same change turns the 2.31 eV in HSE06 into 2.10 eV.", "All polarisations reach 1 per μm together, at 2.53 eV.", "Up to 10 eV, the mean ε₂, smoothed, has a peak of 8.9 at 5.0 eV.", "The mean index rises by 0.4476 from 656 to 486 nm, for an Abbe number of 4.3, which doesn't count, since the crystal absorbs at or near those wavelengths.", "Sunlight (AM1.5G) offers 12.4 mA/cm² above the band gap of 2.10 eV, of which a film 500 nm thick on a mirror, with no reflection at its front, absorbs 5.8. With only the radiative loss of a perfect absorber with that gap, a film's efficiency would be 9.5%. That counts only direct absorption. With so indirect a gap a real film also absorbs with a phonon's help, as silicon does, and could be far more efficient.", "Without the coupling, by the same functional and shift, absorption would reach 1 per μm at 2.87 eV, which is 0.56 eV above its band gap of 2.31 eV; the spread between polarisations would be 0.27 eV; the index at 589 nm would be 2.77; a film's efficiency would be 5.2%.", "HSE06's own gap with the coupling is 2.00 eV, where this spectrum takes 2.10."]}, "run_times": {"this_property": ["r²SCAN single point (18 atoms, 24 k-points): 13 s on 4 vCPUs (AMD EPYC).", "r²SCAN single point (18 atoms, 120 k-points): 16 s on 16 vCPUs (AMD EPYC).", "r²SCAN single point with band energies (18 atoms, 24 k-points, bands at 48 k-points): 22 s on 16 vCPUs (AMD EPYC).", "r²SCAN single point with band energies (18 atoms, 24 k-points, bands at 10 k-points): 23 s on 4 vCPUs (AMD EPYC).", "HSE06 single point with band energies (18 atoms, 24 k-points, bands at 1 k-point): 2.0 min on 16 vCPUs (AMD EPYC).", "r²SCAN+SOC single point with band energies (18 atoms, 24 k-points, with a search for the band edges): 19 min on 16 vCPUs (Intel Xeon).", "r²SCAN+SOC single point with independent-particle optics (18 atoms, 60 k-points, 480-point k-mesh for the optics, 204 empty bands): 31 min on 16 vCPUs (AMD EPYC).", "r²SCAN single point with independent-particle optics (18 atoms, 60 k-points, 480-point k-mesh for the optics, 102 empty bands): 2.6 min on 16 vCPUs (AMD EPYC).", "r²SCAN single point with independent-particle optics (18 atoms, 81 k-points, 102 empty bands): 11 min on 4 vCPUs (AMD EPYC).", "Together these used 15 vCPU-hours."]}}